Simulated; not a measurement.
{"formula": "Rb2MnP4O12", "space_group": "P2_1/c", "property": "band gap", "method": {"name": "HSE06, without phonons or spin–orbit coupling", "program": "dft"}, "notes": ["Excitations within a partly filled d shell can absorb light far below this gap.", "Coordinates of k are in the reciprocal axes of the conventional cell.", "The remaining notes are on the crystal's structure and ground state.", "r²SCAN+U can choose the wrong magnetic order, or give one to a crystal that really has none."], "caution": "The crystal's structure or ground state is in some doubt; see the notes after the results.", "structure": {"cell": {"a": 7.83, "b": 13.077, "c": 12.321, "beta": 116.11}, "sites": [["Rb", "4e", 0.0614, 0.118, 0.1364], ["Rb", "4e", 0.4335, 0.1366, 0.8393], ["Mn", "4e", 0.244, 0.1498, 0.483], ["P", "4e", 0.0799, 0.5899, 0.9125], ["P", "4e", 0.117, 0.6858, 0.7039], ["P", "4e", 0.4271, 0.6679, 0.3393], ["P", "4e", 0.4462, 0.5676, 0.1283], ["O", "4e", 0.0572, 0.2487, 0.3389], ["O", "4e", 0.0708, 0.0207, 0.382], ["O", "4e", 0.0964, 0.1436, 0.6002], ["O", "4e", 0.1231, 0.5993, 0.6283], ["O", "4e", 0.1709, 0.6523, 0.84], ["O", "4e", 0.2381, 0.6117, 0.0466], ["O", "4e", 0.3027, 0.7455, 0.2326], ["O", "4e", 0.3245, 0.6257, 0.4051], ["O", "4e", 0.382, 0.2163, 0.091], ["O", "4e", 0.4098, 0.1402, 0.3764], ["O", "4e", 0.4551, 0.0435, 0.606], ["O", "4e", 0.4528, 0.5755, 0.2603]], "relaxed_in": "r²SCAN+U (U = 1.7 eV on Mn)", "starting_structure": "a calculated one from the Materials Project"}, "values": {"band_gap_eV": 5.56, "gap_type": "direct", "valence_top_at": "Γ", "conduction_bottom_at": "Γ", "least_direct_gap_eV": 5.56, "sizes_of_the_largest_moments_within_atomic_spheres_μB": {"Mn": 4.31}}, "ground_state": {"method": "r²SCAN+U", "program": "dft", "energy_above_hull_meV_per_atom": 0, "band_gap_eV": 4.56, "magnetic_order": "antiferromagnetic", "kind_of_order_is_decided_in_this_method": false}, "notes_on_the_results": {"notes": ["The valence bands are as high at a point near k = (0.23, 0.5, −0.4), to within 0.01 eV.", "The remaining notes are on the crystal's structure and ground state.", "The magnetic order is undecided, since the lowest states are too close to rank with confidence.", "The gap depends on the order: in r²SCAN+U and on the same k-points, another state, with a net moment of 2.5 μB per formula unit, has a gap that is 0.08 eV narrower."], "on_the_method": {"known_error": "We have no test on such salts of divalent manganese, and in our tests on ten ionic halides without moments, to which it gave 4 to 6 eV, HSE06 was 1.1 to 2.6 eV narrower than the measured band gap."}}, "run_times": {"this_property": ["HSE06 single point with band energies (76 atoms, 4 k-points, bands at 7 k-points, spin-polarised): 5.1 min on 32 vCPUs (Intel Xeon)."]}}